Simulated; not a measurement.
{"formula": "Pd3Bi2Se2", "space_group": "I2_13", "property": "relaxed structure and formation energy", "method": {"name": "r²SCAN", "program": "dft", "known_error": "On compounds other than oxides and halides in our tests, it missed measured formation enthalpies by 0.06 eV per atom and volumes by 1.6% on average. Its competing phases and elements may have used any of our builds. Put on one zero, their energies agreed within 0.13 meV per atom in nine of ten, but about one magnetic run in fifty ended in another state."}, "notes": ["A learned potential took the relaxation's first steps, and DFT finished it. No distortion of lower symmetry was looked for, except any that an order of spins or orbitals brings, so the crystal may be unstable against one.", "The values with spin–orbit coupling rest on a further run, with no atom moved. All the others leave it out. In our tests on four compounds of Pb, formation energies lay 0.12 eV per atom below measured enthalpies on average without the coupling, and 0.03 below with it.", "The hull is built from a list of measured and predicted phases of these elements, in the same method. Most of those were relaxed by a learned potential and then loosely by DFT, which in a few left the potential's cell as it was.", "In our tests the cohesive energies of 22 transition metals missed by 0.4 eV per atom on average, and a compound carries its elements' errors in proportion.", "Without spin–orbit coupling, which lowers free atoms of Tl, Pb, Bi and Po, the cohesive energy is too high.", "The states at the Fermi level are averaged over about 0.1 eV.", "The formation energy is relative to fcc Pd (ferromagnetic in r²SCAN, unlike the real metal; the moments lower that metal by about 10 meV per Pd atom), rhombohedral Bi and trigonal Se."], "values": {"formation_energy_eV_per_atom": -0.369, "energy_above_hull_meV_per_atom": 4, "cohesive_energy_eV_per_atom": 3.5, "band_gap_eV": 0.0, "states_at_fermi_level_per_eV_per_atom": 0.25, "unenhanced_sommerfeld_coefficient_mJ_per_K2_per_mol_of_atoms": 0.59, "density_g_per_cm3": 9.62, "volume_Å3_per_atom": 22.07, "magnetic_order": "none", "formation_energy_with_spin_orbit_eV_per_atom": -0.338, "band_gap_with_spin_orbit_eV": 0.0, "states_at_fermi_level_with_spin_orbit_per_eV_per_atom": 0.28, "dimensions_of_bonding": 3, "is_polar": false, "nearest_neighbours_Å": {"Pd–Se": 2.45, "Pd–Bi": 2.84}, "neighbours": {"Pd": "2 Se at 2.45 Å (179° apart) and 4 Bi (2 at 2.84 and 2 at 3.04 Å)", "Bi": "6 Pd (3 at 2.84 and 3 at 3.04 Å) and 1 Se at 3.38 Å [3 more Se at 3.64 Å]", "Se": "3 Pd at 2.45 Å and 1 Bi at 3.38 Å [SePd₃ trigonal pyramid]"}, "shortest_distances_of_other_pairs_Å": {"Pd–Pd": 3.23}, "lowest_mixture_of_other_formulas": [{"formula": "BiPdSe", "space_group": "P2_13", "share_of_atoms": 0.686, "formation_energy_eV_per_atom": -0.405, "structure_is_from": "the Materials Project"}, {"formula": "Pd5Bi2", "space_group": "C2/m", "share_of_atoms": 0.2, "formation_energy_eV_per_atom": -0.256, "structure_is_from": "the Materials Project"}, {"formula": "PdSe", "space_group": "P4_2/m", "share_of_atoms": 0.114, "formation_energy_eV_per_atom": -0.389, "structure_is_from": "the Materials Project"}], "energy_above_that_mixture_meV_per_atom": 4}, "measured": ["Measured on Pd3Bi2Se2 (C2/m): band gap 0 eV (a metal, no gap)."], "structure": {"cell": {"a": 8.517}, "sites": [["Pd", "12b", 0.2835, 0, 0.25], ["Bi", "8a", 0.015, 0.015, 0.015], ["Se", "8a", 0.2858, 0.2858, 0.2858]], "relaxed_in": "r²SCAN", "before_relaxation": {"source": "a calculated one from the Alexandria database", "space_group": "I2_13", "cell": {"a": 8.57}, "sites": [["Pd", "12b", 0.2808, 0, 0.25], ["Bi", "8a", 0.0132, 0.0132, 0.0132], ["Se", "8a", 0.286, 0.286, 0.286]]}}, "notes_on_the_results": {"notes": ["Another structure of this formula, one from the Materials Project in space group C2/m, lies 5 meV per atom below the crystal, which counts as a tie, and has nearly the same volume.", "The relaxed crystal is itself among the listed phases, one built by analogy with a form of Pd₃Bi₂S₂.", "No lower state came from starting with parallel spins."]}, "run_times": {"relaxation_and_ground_state": ["The learned potential PET-MAD, first guess at the structure, which DFT may not use (14 atoms): 15 s on 4 vCPUs (AMD EPYC).", "r²SCAN single point, 5 runs (14 atoms): from 15 s (3×3×3 k-mesh, spin-polarised) to 60 s (256 k-points) on 4 vCPUs, summing to 2.6 min.", "r²SCAN relaxation (14 atoms, 5×5×5 k-mesh, 5 steps): 16 s on 16 vCPUs (Intel Xeon).", "r²SCAN single point with band energies (14 atoms, 6×6×6 k-mesh, bands at 59 k-points): 11 s on 16 vCPUs (AMD EPYC).", "r²SCAN single point with density of states (14 atoms, 4×4×4 k-mesh, 8×8×8 k-mesh for the density of states): 29 s on 4 vCPUs (Intel Xeon).", "r²SCAN+SOC single point with density of states (14 atoms, 4×4×4 k-mesh, 8×8×8 k-mesh for the density of states): 38 s on 16 vCPUs (Intel Xeon).", "Together these used 31 vCPU-minutes."]}}